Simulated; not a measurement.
{"formula": "Rb2TiF5", "space_group": "Immm", "property": "magnetic ground state among collinear orders", "method": {"name": "r²SCAN+U (U = 1.4 eV on Ti)", "program": "dft", "known_error": "On oxides and halides with a U in our tests, it told rightly whether a magnet has a net moment or is an antiferromagnet in 158 of 184, missed measured ordered moments by 0.3 μB on average, and gave an order to 10 of 11 that really have none. Its competing phases and elements may have used any of our builds. Put on one zero, their energies agreed within 0.13 meV per atom in nine of ten, but about one magnetic run in fifty ended in another state."}, "notes": ["The moments are spins alone, and a site's is that within a sphere whose radius is about 0.4 of its atom's shortest bond.", "In our tests on five chlorides and bromides, the gap in r²SCAN with a U was up to 1.5 eV too narrow. We have tested no fluoride, whose gap may be several eV too narrow.", "A U can give moments to a compound with one d electron that really has none, as it does the metal SrVO₃, and VO₂, whose ions really pair."], "caution": "Some of these results are doubtful; see the notes after them.", "structure": {"cell": {"a": 4.112, "b": 6.226, "c": 11.736}, "sites": [["Rb", "4i", 0, 0, 0.3324], ["Ti", "2a", 0, 0, 0], ["F", "2b", 0, 0.5, 0.5], ["F", "8l", 0, 0.2157, 0.1218]], "relaxed_in": "r²SCAN+U (U = 1.4 eV on Ti)", "starting_structure": "a calculated one from the Alexandria database"}, "values": {"magnetic_order": "antiferromagnetic", "kind_of_order_is_decided_in_this_method": true, "net_moment_μB_per_formula_unit": 0.0, "site_moments_μB": {"Ti": [0.72, -0.72]}, "list_of_orders": [{"order": "the ground state's order (spins opposed in all of the Ti–Ti pairs at 4.12 Å, all at 6.22 Å and half at 6.95 Å)", "energy_meV_per_magnetic_atom": -7.5}, {"order": "spins opposed in all of the Ti–Ti pairs at 4.12 Å, none at 6.22 Å and half at 6.95 Å", "energy_meV_per_magnetic_atom": -7.5}, {"order": "spins opposed in none of the Ti–Ti pairs at 4.12 Å, none at 6.22 Å and all at 6.95 Å", "energy_meV_per_magnetic_atom": 0.0}, {"order": "parallel spins", "energy_meV_per_magnetic_atom": 0}]}, "ground_state": {"method": "r²SCAN+U", "program": "dft", "energy_above_hull_meV_per_atom": 5}, "notes_on_the_results": {"notes": ["By their coarse meshes of k-points, the list's energies can be several meV off.", "The crystal's relaxation began in space group C2/m with 8 atoms in the primitive cell, and ended within 0.03 Å of the higher symmetry of space group Immm.", "Spins are opposed in all of the Ti–Ti pairs at 4.11 Å. The spins form alternating (110) layers, 3.4 Å apart. The pairs that F bridges at over 140° are Ti–F–Ti at 4.11 Å (180°), all opposed.", "This is the lowest state found from six collinear starts. The list's distances and energies, per Ti, are from rougher runs with fewer k-points, on the structure relaxed from parallel spins. With the two compared states relaxed and with the full k-points, this state lies 7.6 meV per Ti below parallel spins. The list leaves out further states, from 0.0 up.", "The electrons with a U may settle in several states, and this is the lowest that a search found in this cell."]}}